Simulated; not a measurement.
{"formula": "Ba2Au6ZnBi", "space_group": "C2/m", "property": "optical response and colour of a metal", "method": {"name": "r²SCAN", "program": "dft", "known_error": "In our tests on 21 metals, its reflectance near 633 nm missed the measured one by 4 percentage points in the median, but by 19 to 28 in copper, TiN and AuAl₂, and in an earlier test by 38 in VN."}, "notes": ["The spectrum is that of independent particles, without local fields or spin–orbit coupling. The free electrons' damping isn't calculated, but taken as 0.1 eV. The transitions between bands are smeared by 0.1 eV, and their lifetimes, which would smooth peaks and dips, are left out.", "A reflectance is a flat surface's at normal incidence, and the colour is that of its mirror reflection in daylight. They and ε are means over polarisations. The film is free-standing and has that mean ε, and the sunlight is AM1.5G. The sphere is far smaller than the wavelength, and a value for a range is a mean over photon energy.", "r²SCAN puts the filled d bands of Au too high, so any transitions from them begin too low, in a true metal by some tenths of an eV.", "The lowest plasmon is taken as the first energy at which ε₁ rises through zero with an ε₂ under 2, or under 5 if that zero is sharp. The strongest peak of energy loss can lie far higher. Over 8 eV ε₁ often grazes zero, so the plasmon can be many eV wide, and another zero could have counted. Its energy hasn't been tested against measurement."], "values": {"unscreened_plasma_energy_of_free_electrons_eV": 3.41, "least_unscreened_plasma_energy_over_polarisations_eV": 2.08, "polarisation_of_plasmon_and_onset": "in the direction in which the crystal conducts best", "lowest_plasmon_eV": 8.77, "interband_onset_eV": null, "reflectance_percent": {"450 nm": 52, "550 nm": 58, "633 nm": 60, "650 nm": 61}, "permittivity_at_633_nm": {"ε1": -7.0, "ε2": 15}, "interband_ε2": {"0.5 eV": 59, "0.75 eV": 37, "1 eV": 28, "1.25 eV": 31, "1.5 eV": 28, "2 eV": 14, "3 eV": 7.5, "5 eV": 5.2}, "plasmonic_quality_−ε1/ε2_at_633_nm": 0.46, "colour_CIELAB": {"L*": 81, "a*": -1, "b*": 5, "C*": 5}, "sunlight_absorbed_by_an_opaque_piece_percent": 40, "daylight_through_a_10_nm_film_percent": 31, "width_of_hyperbolic_range_eV": 0.0, "absorption_of_a_small_sphere_in_water_um2_per_um3": {"400 to 700 nm": 24, "700 to 1350 nm": 4.9}, "mean_interband_ε2_from_800_to_2500_nm": 34}, "structure": {"cell": {"a": 13.564, "b": 5.59, "c": 9.54, "beta": 133.45}, "sites": [["Ba", "4i", 0.2433, 0, 0.7038], ["Au", "4i", 0.2444, 0, 0.087], ["Au", "8j", 0.0062, 0.2523, 0.7819], ["Zn", "2a", 0, 0, 0], ["Bi", "2d", 0, 0.5, 0.5]], "relaxed_in": "r²SCAN", "starting_structure": "a calculated one from the Alexandria database"}, "ground_state": {"method": "r²SCAN", "program": "dft", "energy_above_hull_meV_per_atom": 121, "magnetic_order": "none"}, "notes_on_the_results": {"notes": ["The free electrons' plasma energy is 3.41 eV (4.3 along c, 3.5 along b and 2.1 perpendicular to the bc plane). The plasmon is given for light polarised in the direction in which the crystal conducts best. That polarisation's ε₁ first rises through zero at 4.38 eV, but with an ε₂ of 4.4 that is too damped to count as a plasmon. With such a loss a zero counts only if its width is under a fifth of its energy, and this one's width is 2.54 eV. The lowest zero that is sharp, or has little loss, is the plasmon at 8.77 eV.", "For light polarised in the direction in which the crystal conducts best, the ε₂ of the transitions between bands is already over 1 at 0.3 eV, the lowest energy that is looked at, so no onset is given. A clear window, in which it stays under 1 just above the plasmon, is looked for only where the plasmon lies under 5 eV.", "At 633 nm, by axis, ε is −15 + 16i nearly perpendicular to the ab plane, −5.7 + 12i along b and −0.61 + 17i at 5° from a. Depending on the polarisation, the reflectance runs from 52 to 71%, a contrast of 19 points.", "The absorption of a small sphere of it in water has no strong, clear peak between 0.5 and 5 eV, but rises to 71 μm² per μm³ by 5 eV. The sphere's plasmon needs ε₁ near −3.5 and a small ε₂.", "From 3.80 eV to 5.19 eV, ε₁ is negative for one polarisation and positive for another, and that is the widest of several such stretches. But to count as hyperbolic it has to be larger in size than ε₂ in both, and no such range is 0.05 eV wide. Within that stretch it comes nearest at 4.56 eV, where ε is −0.89 + 5.3i along b and 0.71 + 4.3i nearly perpendicular to the ab plane."]}, "run_times": {"this_property": ["r²SCAN single point with independent-particle optics (10 atoms, 256 k-points, 128-point k-mesh for the optics, 165 bands, k·p interpolation between the k-points): 76 s on 16 vCPUs (Intel Xeon)."]}}